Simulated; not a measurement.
{"material": "amorphous SiO₂/largely crystalline HfO₂ with an oxide layer of 75% Ti and 25% In", "family": "dipole layers between amorphous silica and largely crystalline hafnia", "design": {"dopant": "In", "codopant": "Ti", "share": 75}, "added_cations_1e14_per_cm2": {"In": 1.81, "Ti": 5.44}, "method": "Learned potentials made this structure. NEP89 quenched the two films, and PET-MAD relaxed them, and then, with every mass set to 25 u, melted the middle of the stack at 5000 K, held it at 3200 K for 4.5 ps, cooled it to 1400 K in 9 ps and then to 100 K, and relaxed it. r²SCAN at 500 eV (PAW, Γ point, dipole correction) then relaxed it for up to 12 steps, towards 0.12 eV/Å. Atoms tagged 0 stayed where the potentials put them, and those tagged 2 moved as one body. The undoped stacks' and crystalline oxides' values were calculated beforehand in the DFT code, with the same PAW files. A threshold shift is the vacuum step of a blank, which is the same stack with a layer of HfO₂, less this stack's.", "check_against_measurements": "This method missed its check: for six elements, differences between mean shifts were 0.32 V off, where 0.25 was allowed and predicting no change gives 0.44. That supports a large change's direction, and not its size. The other quantities are unchecked. No measured shift was compared for In. Measured with Ti alone, in other stacks: about +0.25 V for 1 nm of its oxide (Maeng et al., Applied Physics Letters 96, 082905, 2010).", "limits": "There is no silicon channel, gate metal or fixed charge, and the layer was put at the interface by hand. The potentials have no explicit long-range electrostatics. PET-MAD's energies favour large dipoles more than r²SCAN's do, so it probably exaggerates differences between layers. The slab's free faces can set its gap. The melt's height is fixed by an assumed volume for each oxide, which the added thickness mostly repeats.", "note": "This is one small glass. Its step scatters from glass to glass by 0.6 to 1.2 V, depending on the layer, so only the mean of many is a prediction. A state's shares are as the DFT code divides it among the atoms, and another division would give other shares.", "zero_of_the_shifts": "The blank only adds HfO₂ to HfO₂, which should shift nothing, yet its vacuum step lies 0.26 ± 0.05 V from that of the stack with no layer, for an unknown cause. So the zero of these shifts is unsure by about that much, and those from the blank were mostly more negative than the measured ones. This layer's mean shift is negative from the blank and positive from the stack with no layer, so the calculation doesn't show which way it moves a threshold.", "threshold_shift_of_all_cells_V": {"mean": -0.133, "standard_error": 0.06, "cells": 127, "mean_from_the_stack_with_no_layer": 0.128}, "r2SCAN": {"vacuum_step_hafnia_less_silica_eV": -1.203, "slab_gap_eV": 3.234, "highest_filled_state_shares": {"O": 0.95, "Si": 0.0, "Hf": 0.04, "Ti": 0.0, "In": 0.0}, "lowest_empty_state_shares": {"O": 0.23, "Si": 0.01, "Hf": 0.02, "Ti": 0.74, "In": 0.0}, "threshold_shift_V": -0.136, "largest_force_left_eV_per_angstrom": 0.063, "dopants": {"In": {"effective_coordination_number": 5.26, "oxygen_bond_angstrom": 2.165, "share_of_its_oxygens_on_Si": 0.09, "share_of_its_oxygens_on_Hf": 0.64}, "Ti": {"effective_coordination_number": 4.02, "oxygen_bond_angstrom": 1.853, "share_of_its_oxygens_on_Si": 0.36, "share_of_its_oxygens_on_Hf": 0.6}}, "Si_O_Si_bridges": 39, "oxygens_on_one_Si": 18, "O_O_bonds": 0}, "structure_from_the_learned_potentials": {"cell_angstrom": [10.5, 10.5, 29.0], "elements": "O Si O O O O Si O O O Si O O O Si O O Si O Si O Si O O O Si O Si Si O Si Si O O O O Si O O O O O Si O O O O O Si Si Si Si O O O O O O O O Si O O Si Si Si O O Si O Si O Hf O O O Hf Hf Hf O O O Hf Hf O O O Hf Hf O O Hf O O O O Hf O O Hf Hf Hf O O O O O O Hf O Hf O O O O O Hf O Hf Hf O Hf O Hf O O O O O O Hf O Hf O O O O O Hf Hf O O O O Ti O O In O O O O Ti O Ti Ti O O Ti O O O O O O In Ti", "tags": "10101111011001011011101010001011110111000010000100101010010000010110110022222221112212211212111112211222112221112121212121212121221122121211121111111111111111111111111", "positions_angstrom": [[6.852, 1.844, 11.31], [9.276, 6.598, 8.834], [1.113, 10.132, 10.078], [2.996, 5.014, 5.117], [4.852, 2.773, 12.987], [7.334, 8.745, 12.663], [5.262, 3.852, 16.423], [6.67, 4.547, 15.912], [1.563, 6.036, 6.848], [9.032, 6.462, 10.421], [10.497, 0.411, 11.002], [9.256, 2.443, 7.402], [2.486, 1.594, 8.842], [9.451, 0.225, 17.855], [8.118, 1.306, 7.291], [8.985, 0.357, 10.452], [10.463, 10.425, 12.551], [5.619, 5.34, 8.388], [3.204, 0.595, 11.309], [2.616, 0.267, 9.816], [6.448, 0.935, 13.83], [3.418, 9.474, 7.371], [0.87, 5.921, 12.221], [8.483, 7.932, 8.316], [10.145, 8.136, 14.172], [4.455, 5.193, 5.82], [5.246, 6.572, 5.458], [1.819, 4.564, 6.185], [6.048, 8.991, 11.709], [4.248, 5.209, 7.478], [3.448, 10.354, 12.755], [0.686, 3.382, 10.284], [8.978, 5.962, 12.902], [9.928, 4.16, 10.98], [0.328, 7.123, 8.781], [5.438, 7.648, 11.056], [9.712, 0.99, 16.435], [2.061, 4.1, 10.734], [0.644, 3.569, 8.689], [4.739, 2.2, 7.534], [10.146, 8.079, 6.407], [4.772, 8.794, 6.796], [9.806, 5.644, 11.582], [6.522, 4.073, 7.869], [7.016, 1.912, 6.257], [3.622, 9.763, 8.974], [6.17, 6.789, 7.916], [6.494, 9.935, 10.468], [5.922, 2.996, 6.778], [5.887, 7.631, 6.543], [7.414, 0.748, 10.242], [8.675, 8.676, 6.89], [2.625, 2.224, 16.11], [8.685, 10.321, 6.939], [0.552, 1.927, 10.914], [0.257, 4.085, 6.082], [2.465, 3.141, 6.706], [4.869, 9.626, 12.635], [2.119, 8.528, 7.224], [7.323, 1.287, 8.705], [10.026, 3.853, 7.535], [3.101, 0.407, 6.638], [5.366, 3.873, 5.518], [5.123, 6.1, 11.369], [0.922, 7.451, 7.287], [6.417, 2.213, 12.84], [2.303, 3.983, 13.326], [9.201, 5.213, 7.935], [2.28, 5.008, 12.045], [5.372, 5.285, 9.973], [3.167, 1.871, 7.386], [7.318, 8.254, 6.053], [9.759, 2.382, 22.353], [8.404, 9.386, 23.814], [3.153, 5.881, 23.824], [8.403, 5.881, 23.815], [9.771, 5.88, 22.346], [7.102, 4.129, 23.452], [9.771, 9.383, 22.345], [1.875, 4.423, 17.87], [6.047, 5.591, 12.565], [7.016, 8.668, 19.436], [1.857, 7.631, 23.453], [7.108, 7.632, 23.445], [4.647, 3.979, 17.967], [8.345, 0.646, 21.863], [5.954, 2.384, 23.881], [3.158, 4.322, 19.664], [6.591, 0.53, 15.715], [3.095, 4.124, 21.872], [9.439, 4.568, 18.094], [1.849, 0.634, 23.46], [0.608, 6.493, 16.551], [4.246, 9.369, 20.148], [9.579, 5.758, 20.286], [7.131, 5.832, 19.65], [2.826, 0.603, 19.77], [0.701, 2.382, 23.883], [5.624, 4.129, 22.068], [3.134, 0.247, 16.331], [8.548, 3.7, 16.551], [4.519, 5.882, 22.351], [0.375, 4.129, 22.07], [5.963, 5.887, 23.873], [6.919, 2.255, 20.232], [9.465, 2.335, 20.111], [3.108, 7.634, 21.869], [5.623, 0.636, 22.069], [4.507, 2.383, 22.36], [1.922, 2.446, 19.4], [5.637, 2.175, 18.685], [4.257, 5.936, 20.201], [5.964, 9.38, 23.875], [7.437, 3.297, 13.42], [5.634, 7.633, 22.057], [9.492, 7.644, 18.576], [7.102, 0.634, 23.452], [6.776, 0.524, 18.174], [4.518, 9.383, 22.353], [0.245, 9.324, 18.708], [3.145, 2.385, 23.841], [3.016, 7.62, 19.747], [8.346, 4.123, 21.864], [8.214, 4.093, 19.772], [0.712, 5.885, 23.877], [1.793, 5.861, 19.932], [3.153, 9.385, 23.825], [4.256, 2.444, 20.212], [0.375, 0.636, 22.07], [3.094, 0.645, 21.874], [7.389, 5.213, 13.948], [3.909, 7.744, 17.819], [1.85, 4.129, 23.46], [8.396, 2.384, 23.832], [4.114, 0.702, 18.208], [0.386, 7.632, 22.06], [2.079, 9.119, 15.764], [8.359, 7.634, 21.859], [8.27, 0.764, 19.727], [0.297, 6.013, 18.543], [9.513, 9.659, 20.249], [0.711, 9.379, 23.876], [3.328, 0.86, 14.098], [1.652, 0.356, 17.888], [8.193, 8.377, 14.225], [9.269, 4.788, 15.09], [7.271, 3.334, 18.095], [5.424, 9.22, 18.284], [8.319, 1.711, 15.952], [1.526, 7.769, 18.295], [2.27, 9.284, 13.062], [0.119, 0.299, 15.324], [8.082, 7.312, 19.877], [3.561, 5.929, 11.827], [3.504, 2.922, 14.199], [2.36, 7.398, 16.409], [7.387, 7.015, 14.91], [2.391, 6.568, 14.866], [0.733, 9.604, 13.995], [1.698, 9.443, 20.112], [5.514, 2.221, 16.378], [4.987, 9.887, 16.202], [7.957, 9.608, 15.499], [4.189, 4.221, 15.28], [10.375, 2.464, 16.85], [0.321, 6.088, 14.527], [1.566, 2.677, 17.582]]}, "structure_after_r2SCAN": {"cell_angstrom": [10.5, 10.5, 29.0], "elements": "O Si O O O O Si O O O Si O O O Si O O Si O Si O Si O O O Si O Si Si O Si Si O O O O Si O O O O O Si O O O O O Si Si Si Si O O O O O O O O Si O O Si Si Si O O Si O Si O Hf O O O Hf Hf Hf O O O Hf Hf O O O Hf Hf O O Hf O O O O Hf O O Hf Hf Hf O O O O O O Hf O Hf O O O O O Hf O Hf Hf O Hf O Hf O O O O O O Hf O Hf O O O O O Hf Hf O O O O Ti O O In O O O O Ti O Ti Ti O O Ti O O O O O O In Ti", "tags": "10101111011001011011101010001011110111000010000100101010010000010110110022222221112212211212111112211222112221112121212121212121221122121211121111111111111111111111111", "positions_angstrom": [[6.988, 1.887, 11.22], [9.276, 6.598, 8.834], [1.175, 10.128, 10.085], [2.996, 5.014, 5.117], [5.017, 2.79, 12.877], [7.482, 8.692, 12.54], [5.58, 3.842, 16.265], [6.975, 4.572, 15.806], [1.563, 6.036, 6.848], [9.039, 6.456, 10.406], [10.537, 0.386, 10.985], [9.256, 2.443, 7.402], [2.486, 1.594, 8.842], [9.83, 0.196, 17.645], [8.118, 1.306, 7.291], [9.05, 0.309, 10.383], [10.508, 10.343, 12.511], [5.619, 5.34, 8.388], [3.321, 0.651, 11.252], [2.656, 0.28, 9.811], [6.684, 0.975, 13.697], [3.418, 9.474, 7.371], [0.954, 5.919, 12.167], [8.483, 7.932, 8.316], [10.422, 8.073, 14.126], [4.455, 5.193, 5.82], [5.246, 6.572, 5.458], [1.819, 4.564, 6.185], [6.168, 8.964, 11.646], [4.248, 5.209, 7.478], [3.616, 10.374, 12.66], [0.697, 3.371, 10.287], [9.035, 6.145, 12.835], [9.97, 4.18, 11.006], [0.328, 7.123, 8.781], [5.502, 7.646, 10.998], [10.063, 1.016, 16.257], [2.101, 4.053, 10.708], [0.644, 3.569, 8.689], [4.739, 2.2, 7.534], [10.146, 8.079, 6.407], [4.772, 8.794, 6.796], [9.864, 5.684, 11.561], [6.522, 4.073, 7.869], [7.016, 1.912, 6.257], [3.622, 9.763, 8.974], [6.17, 6.789, 7.916], [6.561, 9.93, 10.413], [5.922, 2.996, 6.778], [5.887, 7.631, 6.543], [7.487, 0.73, 10.209], [8.675, 8.676, 6.89], [2.979, 2.246, 15.987], [8.685, 10.321, 6.939], [0.551, 1.922, 10.933], [0.257, 4.085, 6.082], [2.465, 3.141, 6.706], [5.029, 9.642, 12.583], [2.119, 8.528, 7.224], [7.323, 1.287, 8.705], [10.026, 3.853, 7.535], [3.101, 0.407, 6.638], [5.366, 3.873, 5.518], [5.182, 6.11, 11.348], [0.922, 7.451, 7.287], [6.593, 2.27, 12.744], [2.42, 4.021, 13.307], [9.201, 5.213, 7.935], [2.361, 4.991, 11.982], [5.424, 5.263, 9.974], [3.167, 1.871, 7.386], [7.318, 8.254, 6.053], [10.202, 2.361, 22.139], [8.847, 9.364, 23.6], [3.597, 5.86, 23.61], [8.847, 5.86, 23.601], [10.215, 5.859, 22.132], [7.546, 4.108, 23.239], [10.215, 9.362, 22.131], [2.253, 4.39, 17.726], [6.093, 5.637, 12.567], [7.473, 8.72, 19.226], [2.3, 7.61, 23.24], [7.552, 7.611, 23.231], [5.008, 3.954, 17.811], [8.789, 0.624, 21.649], [6.397, 2.363, 23.668], [3.569, 4.299, 19.488], [6.952, 0.512, 15.549], [3.539, 4.103, 21.658], [9.825, 4.581, 17.878], [2.292, 0.612, 23.247], [1.051, 6.428, 16.391], [4.685, 9.348, 19.935], [10.004, 5.736, 20.079], [7.567, 5.847, 19.418], [3.238, 0.583, 19.584], [1.145, 2.361, 23.669], [6.068, 4.108, 21.855], [3.485, 0.245, 16.154], [8.898, 3.712, 16.365], [4.963, 5.861, 22.137], [0.819, 4.108, 21.856], [6.407, 5.866, 23.659], [7.33, 2.202, 20.03], [9.879, 2.313, 19.874], [3.551, 7.613, 21.655], [6.067, 0.615, 21.855], [4.95, 2.362, 22.146], [2.327, 2.433, 19.266], [6.036, 2.149, 18.495], [4.691, 5.911, 19.99], [6.408, 9.359, 23.661], [7.6, 3.384, 13.287], [6.078, 7.612, 21.843], [9.912, 7.626, 18.36], [7.546, 0.614, 23.238], [7.166, 0.511, 17.932], [4.962, 9.362, 22.139], [0.67, 9.306, 18.491], [3.588, 2.364, 23.628], [3.445, 7.593, 19.543], [8.79, 4.102, 21.65], [8.635, 4.082, 19.564], [1.156, 5.864, 23.663], [2.22, 5.851, 19.762], [3.596, 9.364, 23.611], [4.674, 2.414, 20.018], [0.819, 0.615, 21.856], [3.538, 0.624, 21.66], [7.514, 5.282, 13.872], [4.325, 7.722, 17.61], [2.294, 4.108, 23.246], [8.839, 2.363, 23.618], [4.506, 0.683, 18.015], [0.829, 7.611, 21.846], [2.41, 9.119, 15.642], [8.802, 7.613, 21.646], [8.679, 0.73, 19.514], [0.724, 5.981, 18.371], [9.962, 9.643, 20.035], [1.155, 9.358, 23.662], [3.525, 0.872, 13.993], [2.032, 0.384, 17.725], [8.448, 8.295, 14.041], [9.538, 4.81, 14.88], [7.658, 3.322, 17.917], [5.839, 9.19, 18.069], [8.679, 1.72, 15.744], [1.941, 7.733, 18.11], [2.439, 9.291, 12.915], [0.522, 0.353, 15.178], [8.516, 7.322, 19.658], [3.612, 5.935, 11.746], [3.7, 2.95, 14.106], [2.775, 7.395, 16.226], [7.553, 7.069, 14.871], [2.754, 6.623, 14.665], [0.938, 9.567, 13.891], [2.129, 9.41, 19.898], [5.868, 2.226, 16.203], [5.336, 9.877, 16.0], [8.332, 9.629, 15.231], [4.492, 4.228, 15.14], [10.716, 2.476, 16.701], [0.649, 6.062, 14.427], [1.908, 2.654, 17.465]]}, "run_times": ["melt and quench of 2 cells with the learned potential PET-MAD, 64 runs (167 atoms): 2,274 to 6,223 s each on 4 vCPUs (AMD EPYC, Intel Xeon).", "r²SCAN relaxation, 128 runs (167 atoms): 106 to 886 s each on 16 vCPUs (AMD EPYC, Intel Xeon).", "HSE06 single point, 4 runs (167 atoms): 436 to 831 s each on 16 vCPUs (AMD EPYC, Intel Xeon)."]}